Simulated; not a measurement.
{"formula": "Pb4Ga4GeS12", "space_group": "P-42_1c", "property": "a calculation that gave no result", "of": "relaxed structure and ground state", "method": {"name": "SCAN", "program": "VASP 6.6.1", "in_general": "The crystal is relaxed with density functional theory in VASP, a plane-wave PAW code, using SCAN, a meta-GGA functional, with spin. DFT starts from a learned potential's guess (PET-MAD or PET-OMat) where that lies near the starting structure, and from the starting structure too where the guess goes far. A few collinear magnetic orders are tried wherever a moment survives, and the relaxation keeps the starting symmetry unless such an order lowers it. All this is at 0 K, for perfectly ordered crystals, without zero-point energy, spin–orbit coupling, a Hubbard U or long-range dispersion forces. VASP gives the energies, forces and stresses, and our own optimiser moves the atoms and the cell, with the stress corrected for the finite cutoff."}, "notes": ["Its times may leave out other runs that it had begun."], "structure": {"relaxed_in": null, "starting_structure": "a measured one from the Crystallography Open Database", "before_relaxation": {"space_group": "P-42_1c", "cell": {"a": 12.673, "c": 6.128}, "sites": [["Pb", "8e", 0.0106, 0.3139, 0.4118], ["Ga", "8e", 0.1482, 0.7645, 0.9509], ["Ge", "2a", 0, 0, 0], ["S", "8e", 0.0176, 0.6401, 0.9641], ["S", "8e", 0.0933, 0.0957, 0.2388], ["S", "8e", 0.1912, 0.797, 0.3044]]}}, "notes_on_the_results": {"notes": ["It was stopped before it finished."]}, "run_times": {"this_calculation": ["The learned potential PET-MAD, first guess at the structure, which DFT may not use (42 atoms): 26 s on 4 vCPUs (AMD EPYC).", "VASP, SCAN single point (42 atoms, 4 k-points, spin-polarised, light settings): 4.1 h on 16 vCPUs (Intel Xeon).", "The learned potential PET-OMat, finite-difference Hessian to precondition DFT's relaxation (42 atoms): 11 s on 4 vCPUs (Intel Xeon).", "VASP, SCAN relaxation (42 atoms, 4 k-points, 7 steps): 1.7 h on 16 vCPUs (Intel Xeon).", "VASP, SCAN single point, unfinished (42 atoms, 24 k-points): 6.0 h on 16 vCPUs (Intel Xeon).", "Together these used 189 vCPU-hours."]}}